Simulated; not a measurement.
{"formula": "CsHg2MnI8", "space_group": "P-1", "property": "electric field gradients and quadrupole couplings", "method": {"name": "r²SCAN+U+rVV10 (U = 1.7 eV on Mn)", "program": "dft", "known_error": "These runs use the DFT code's usual PAW data, as the ground state did."}, "notes": ["The gradients are for atoms at rest. Vzz is the tensor's principal value of largest size. A coupling is the size of eQVzz/h, for the isotope's tabulated quadrupole moment Q (Stone, IAEA, INDC(NDS)-0833, 2021). A site's number counts its element's sites in the structure's order.", "Spin–orbit coupling is left out, which can move the gradients at and beside Hg and I. In our tests it moved some heavy elements' by next to nothing, and Bi's in Bi₂Se₃ by over half.", "We haven't compared a gradient at Hg with measurement, so the known error doesn't cover it.", "The gradients are those of the magnetic state, whose order, uneven filling of the orbitals or slight distortion can give a site a gradient or an asymmetry that the structure's symmetry forbids. Where it makes a site's atoms differ, the largest is given. An NQR line leaves out the hyperfine field of that order, which would split it.", "The remaining notes are on the crystal's structure and ground state.", "The crystal's structure is within 0.1 Å of space group C2/m.", "r²SCAN+U+rVV10 can choose the wrong magnetic order, or give one to a crystal that really has none."], "caution": "Some of these results are doubtful; see the notes after them.", "structure": {"cell": {"a": 7.239, "b": 7.245, "c": 10.423, "alpha": 80.48, "beta": 80.77, "gamma": 65.95}, "sites": [["Cs", "1a", 0, 0, 0], ["Hg", "2i", 0.3674, 0.3693, 0.2987], ["Mn", "1b", 0, 0, 0.5], ["I", "2i", 0.1996, 0.7037, 0.6998], ["I", "2i", 0.2269, 0.226, 0.5395], ["I", "2i", 0.2971, 0.7991, 0.3006], ["I", "2i", 0.3258, 0.3242, 0.0529]], "relaxed_in": "r²SCAN+U+rVV10 (U = 1.7 eV on Mn)", "starting_structure": "a calculated one from the Alexandria database"}, "values": {"sites": {"Cs": {"Vzz_1e21_V_per_m2": -6.03, "asymmetry": 0.87, "isotope": "133Cs", "quadrupole_coupling_size_MHz": 0.5, "highest_NQR_line_MHz": 0.099}, "Hg": {"Vzz_1e21_V_per_m2": -22.3, "asymmetry": 0.79, "Vzz_axis": "at 17° to its shortest bond (to I)", "isotope": "201Hg", "quadrupole_coupling_size_MHz": 209, "highest_NQR_line_MHz": 115}, "Mn": {"Vzz_1e21_V_per_m2": 0.33, "asymmetry": 0.41, "isotope": "55Mn", "quadrupole_coupling_size_MHz": 2.66, "highest_NQR_line_MHz": 0.774}, "I1": {"Vzz_1e21_V_per_m2": 36.7, "asymmetry": 0.83, "isotope": "127I", "quadrupole_coupling_size_MHz": 611, "highest_NQR_line_MHz": 166}, "I2": {"Vzz_1e21_V_per_m2": 44.2, "asymmetry": 0.83, "isotope": "127I", "quadrupole_coupling_size_MHz": 735, "highest_NQR_line_MHz": 200}, "I3": {"Vzz_1e21_V_per_m2": 35.9, "asymmetry": 0.84, "isotope": "127I", "quadrupole_coupling_size_MHz": 598, "highest_NQR_line_MHz": 162}, "I4": {"Vzz_1e21_V_per_m2": 64.8, "asymmetry": 0.07, "isotope": "127I", "quadrupole_coupling_size_MHz": 1078, "highest_NQR_line_MHz": 323}}}, "ground_state": {"method": "r²SCAN+U+rVV10", "program": "dft", "energy_above_hull_meV_per_atom": 76, "magnetic_order": "ferromagnetic", "kind_of_order_is_decided_in_this_method": false}, "notes_on_the_results": {"notes": ["At Cs, Mn, I1, I2, I3 and I4, a coarser mesh of k-points may change the gradient by up to a quarter, or by 0.04 × 10²¹ V/m² where it is small.", "Where the asymmetry is near 1, Vzz's sign and axis say little.", "The remaining notes are on the crystal's structure and ground state.", "The magnetic order is undecided, since the lowest states are too close to rank with confidence.", "The electrons with a U may settle in several states, and this is the lowest that a search found in this cell.", "The ground state's Fermi level lies about 0.3 eV below a gap of about 1.6 eV, with 1 hole between them for every 12 atoms.", "The crystal comes out as a metal with its U, which suits insulators: a U favours moments, and an order of charges or orbitals that would open a gap can be missed."]}, "run_times": {"this_property": ["r²SCAN+U+rVV10 single point with electric field gradients (12 atoms, 420 k-points, spin-polarised): 8.2 min on 16 vCPUs (Intel Xeon).", "r²SCAN+U+rVV10 single point with electric field gradients on a coarser k-mesh as a check (12 atoms, 210 k-points, spin-polarised): 4.5 min on 16 vCPUs (Intel Xeon).", "Together these used 3.4 vCPU-hours."]}}